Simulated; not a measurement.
{"formula": "CaGe2O5", "space_group": "P-1", "property": "point defect", "of": {"defect": "Ca on Ge's site", "site": ["Ge", "1a", 0, 0, 0]}, "method": {"name": "HSE06 supercell at one k-point, with the atoms held where r²SCAN left them after a search in PBEsol, and corrected for its size", "program": "VASP 6.6.1, with our DFT code for the band gap and the permittivities, and pydefect 0.10.1 for the correction", "known_error": "This sort of defect wasn't checked systematically, but donors' levels deeper than 0.1 eV were 0.3 eV from measured ones on average, and anion vacancies' 0.5 eV; it binds localised holes less deeply than our study in r²SCAN, by up to 2 eV in the widest gaps."}, "notes": ["Only the nearest neighbours are listed, so longer bonds may be left out.", "The remaining notes are on the crystal's structure and ground state.", "The gap in r²SCAN is typically 20 to 30% too narrow, by our tests."], "caution": "Some of these results are doubtful; see the notes after them.", "structure": {"cell": {"a": 5.424, "b": 5.536, "c": 6.882, "alpha": 105.19, "beta": 101.96, "gamma": 106.73}, "sites": [["Ca", "2i", 0.3387, 0.6807, 0.2308], ["Ge", "1a", 0, 0, 0], ["Ge", "1b", 0, 0, 0.5], ["Ge", "2i", 0.3113, 0.6807, 0.7421], ["O", "2i", 0.068, 0.9299, 0.2459], ["O", "2i", 0.0787, 0.6851, 0.8849], ["O", "2i", 0.2597, 0.3571, 0.5812], ["O", "2i", 0.3, 0.8867, 0.589], ["O", "2i", 0.3777, 0.2346, 0.0656]], "relaxed_in": "r²SCAN", "starting_structure": "a measured one from the Crystallography Open Database"}, "values": {"host_band_gap_eV": 4.62, "stable_charges": [1, -1, -2], "transition_levels": [{"charges": "+1/-1", "above_valence_band_eV": 0.56, "below_conduction_band_eV": 4.06}, {"charges": "-1/-2", "above_valence_band_eV": 1.66, "below_conduction_band_eV": 2.96}]}, "ground_state": {"method": "r²SCAN", "program": "our DFT code", "energy_above_hull_meV_per_atom": 0, "magnetic_order": "none"}, "notes_on_the_results": {"notes": ["Charges from +2 to −2 were calculated, in a supercell of 80 atoms whose images lie 9.9 Å apart. There, at one mean-value k-point, away from Γ, VASP relaxed 16 defect structures with PBEsol, and then, with r²SCAN, the best at each charge that the defect held. A relaxation stops, often at its first step in the second functional, once it is predicted to gain under 4 meV more in the first or 8 meV in the second, and that gain is counted. One that runs out of steps may have up to 50 meV left. The size correction (after Kumagai and Oba) uses a static permittivity of 10.7 to 12.1 by axis. Of three sites it is on the one that is lowest at a charge of −2, by 0.10 and 1.03 eV in PBEsol. Its other charges were started only there, and on another site its levels may differ.", "VASP then ran HSE06 on five of the defect's structures and on the perfect cell, with the atoms held. Those are the states that were stable in r²SCAN or might become so, and the hybrid hasn't tested any other charge. The valence-band top is the perfect cell's highest level, moved by r²SCAN's step from its k-point to the true top, and the gap of 4.6 eV is HSE06's by our DFT code.", "As the Fermi level rises through the gap, the defect's charge goes from +1 to −1, then −2. (+1/−1) lies 0.56 eV above the valence-band top and 4.06 eV below the conduction-band bottom. It takes more than one electron at once (negative U), and there the charge 0 lies 0.36 eV higher. (−1/−2) lies 1.66 eV above the valence-band top and 2.96 eV below the conduction-band bottom.", "Counting from the valence-band top, the study from r²SCAN's energies, in the same gap, has (+1/−1) unsettled at 0.34 eV; (−1/−2) at 2.12 eV. That study's energy at a charge of −1 isn't plain r²SCAN's, whose self-interaction tends to spread a carrier. The trapped hole's energy is taken from its orbital, as calculated in the same structure without that carrier. Not all of that study's levels are settled.", "At a charge of −2, it has 6 O at 2.13 to 2.28 Å, where Ge had 6 O at 1.82 to 1.97 Å. At a charge of −1, with one unpaired electron and 91% of the atoms' spin on two O, it has 6 O at 2.10 to 2.27 Å, where Ge had 6 O at 1.82 to 1.97 Å. At a charge of +1, with one unpaired electron and 82% of the atoms' spin on two O, it has 6 O at 2.18 to 2.32 Å, where Ge had 6 O at 1.82 to 1.97 Å, and lies 0.6 Å off the site, and one O atom has moved 1.6 Å off its site.", "At a charge of +1, HSE06 leaves a force of 1.2 eV/Å, net of any in the perfect cell, on an atom, so that state might gain up to some tenths of an eV by relaxing. With self-interaction taken out, the study in r²SCAN traps a hole 2.12 eV from the valence-band top, at a charge of −1. Methods can differ by half an eV or more on such a carrier, even on one structure.", "HSE06 often makes so wide a gap too narrow, by a few tenths of an eV or, in the widest, by over 2 eV, so levels may lie further from one edge or both than is given, and one just inside the true gap may be missed.", "Another form of this crystal is 2 meV per atom lower, so this one may be unstable to a distortion that this supercell can't hold."]}, "run_times": {"this_property": ["Our DFT code, r²SCAN single point (16 atoms, 60 k-points): 7 s on 4 vCPUs (AMD EPYC).", "Our DFT code, HSE06 single point with band energies (16 atoms, 36 k-points, bands at 1 k-point): 27 s on 16 vCPUs (AMD EPYC).", "Our DFT code, r²SCAN single point with band energies (16 atoms, 120 k-points, bands at 4 k-points): 8 s on 16 vCPUs (AMD EPYC).", "Our DFT code, r²SCAN DFPT Γ-point phonons, permittivity and Born charges with their ground state (16 atoms, 60 k-points, 60-point k-mesh for the density and further k-points of its own for the field's response): 38 s on 16 vCPUs (AMD EPYC).", "pydefect, finite-size charge corrections, 28 runs: 2 to 3 s each on 4 vCPUs, summing to 70 s.", "Its runs, timed or not, include those on the perfect crystal, and the semilocal search for the defect's structures."]}}